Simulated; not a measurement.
{"formula": "Ti2Te3", "space_group": "R-3", "property": "Bader charges", "method": {"name": "r²SCAN+rVV10, with Bader's analysis of the density", "program": "our DFT code", "known_error": "In our tests on over 100 crystals, our DFT code's and VASP's mean charges of an element differed by 0.01 e in the median, and by about 0.3 e at most, in perchlorates, where our DFT code's match a calculation with all the electrons."}, "notes": ["Sites are numbered by element in the order of the structure's list, and are given only where an element's atoms differ by 0.05 e or more.", "A Bader charge is not an oxidation state: in a salt it's usually smaller, and in an alloy it also counts how the atoms share the space.", "Our own script averages the atoms' charges, and gives any maximum of the density on a bond between two like atoms of a non-metal or metalloid to those atoms.", "Electrons between the atoms, as in an electride, count as an atom's unless the density has a maximum there.", "The values leave out spin–orbit coupling.", "The remaining notes are on the crystal's structure and ground state.", "r²SCAN+rVV10 can give a metal moments that are too large, or that the real one lacks, and can choose the wrong order."], "caution": "The crystal's structure or ground state is in some doubt; see the notes after the results.", "structure": {"cell": {"a": 6.793, "c": 18.864}, "sites": [["Ti", "3a", 0, 0, 0], ["Ti", "3b", 0, 0, 0.5], ["Ti", "6c", 0, 0, 0.1602], ["Te", "18f", 0.0033, 0.3446, 0.9202]], "relaxed_in": "r²SCAN+rVV10", "starting_structure": "a calculated one from the Materials Project"}, "values": {"mean_charges_e": {"Ti": 1.38, "Te": -0.92}, "charges_of_unlike_sites_e": {"Ti1": 1.32, "Ti2": 1.4, "Ti3": 1.4}, "mean_basin_volumes_Å3": {"Ti": 11.5, "Te": 34.2}}, "ground_state": {"method": "r²SCAN+rVV10", "program": "our DFT code", "energy_above_hull_meV_per_atom": 4, "magnetic_order": "ferromagnetic", "kind_of_order_is_decided_in_this_method": false}, "notes_on_the_results": {"notes": ["The remaining notes are on the crystal's structure and ground state.", "The magnetic order is undecided, since the lowest states are too close to rank with confidence."]}, "run_times": {"this_property": ["Our DFT code, r²SCAN+rVV10 single point with Bader charges (10 atoms, 8×8×8 k-mesh, spin-polarised): 82 s on 16 vCPUs (AMD EPYC)."]}}